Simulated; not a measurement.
{"formula": "Al2O3", "space_group": "P-31c", "property": "band gap under pressure", "method": {"name": "r²SCAN, from cells of slightly less and more volume with the shape and atoms relaxed, at 0 K", "program": "dft", "known_error": "In our tests of r²SCAN on nine mostly stiff crystals without moments, the gap's dE/d ln V was on average 1.0 eV from the measured one and its dE/dP 7 meV per GPa, though a soft crystal's error per GPa can be many times that."}, "notes": ["The remaining notes are on the crystal's structure and ground state.", "The gap in r²SCAN is typically 20 to 30% too narrow, by our tests."], "structure": {"cell": {"a": 4.798, "c": 8.977}, "sites": [["Al", "2b", 0, 0, 0], ["Al", "2c", "1/3", "2/3", 0.25], ["Al", "4f", "1/3", "2/3", 0.5372], ["O", "12i", 0.0315, 0.3551, 0.112]], "relaxed_in": "r²SCAN", "starting_structure": "a calculated one from the Alexandria database"}, "values": {"gap_slope_with_pressure_meV_per_GPa": 52.7, "gap_slope_with_log_volume_eV": -10.9, "least_direct_gap_slope_with_log_volume_eV": -10.9, "hydrostatic_bulk_modulus_GPa": 206}, "measured": ["Measured on Al2O3 (phase not stated): bulk modulus 263 GPa.", "Measured on Al2O3 (R-3c): bulk modulus 252 GPa (300 K, isothermal, isotropic average from single-crystal moduli).", "Measured on Al2O3 (phase not stated): bulk modulus 255.07 GPa (298 K, adiabatic)."], "ground_state": {"method": "r²SCAN", "program": "dft", "energy_above_hull_meV_per_atom": 86, "band_gap_eV": 6.74, "magnetic_order": "none"}, "notes_on_the_results": {"notes": ["With 2% less and more volume (steps of 0.02 in ln V), and the shape and atoms relaxed, the pressure changes by +4.29 and −3.96 GPa, which is a bulk modulus of 206 GPa. Each 1% of volume changes a by 0.28% and c by 0.43%.", "The r²SCAN gap changes by +218 meV when squeezed and by −217 meV when stretched, so dE/d ln V is −10.87 eV and dE/dP is 52.7 meV per GPa.", "The gap stays direct, so the least direct gap has nearly the same slope.", "The remaining notes are on the crystal's structure and ground state.", "The crystal lies 86 meV per atom above another structure of this formula, a measured one (COD 2300448) in space group R-3c."]}, "run_times": {"this_property": ["r²SCAN relaxation in a fixed cell, 5 runs (20 atoms, 320 k-points): from 11 s (3 steps) to 15 s (2 steps) on 16 vCPUs (Intel Xeon), summing to 67 s.", "r²SCAN single point with band energies, 3 runs (20 atoms, 75 k-points, bands at 24 k-points): 17 to 18 s each on 4 vCPUs (Intel Xeon), summing to 52 s.", "Together these used 21 vCPU-minutes."]}}